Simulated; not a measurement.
{"formula": "SrCaGe", "space_group": "P-62m", "property": "band gap", "method": {"name": "HSE06, without phonons or spin–orbit coupling, but for the values that name the coupling", "program": "dft", "known_error": "In our tests on 27 semiconductors to which it gave under 1 eV, HSE06 missed the measured gap by 0.2 eV on average."}, "notes": ["The change that spin–orbit coupling makes to the gap is from HSE06 made self-consistent with it."], "caution": "Some of these results are doubtful; see the notes after them.", "structure": {"cell": {"a": 8.093, "c": 4.858}, "sites": [["Sr", "3f", 0.4183, 0, 0], ["Ca", "3g", 0.7427, 0, 0.5], ["Ge", "1a", 0, 0, 0], ["Ge", "2d", "1/3", "2/3", 0.5]], "relaxed_in": "r²SCAN", "starting_structure": "a calculated one from the Open Quantum Materials Database"}, "values": {"band_gap_eV": 0.21, "gap_type": "direct", "valence_top_at": "Γ", "conduction_bottom_at": "Γ", "least_direct_gap_eV": 0.21, "band_gap_with_spin_orbit_eV": 0.2, "least_direct_gap_with_spin_orbit_eV": 0.2}, "ground_state": {"method": "r²SCAN", "program": "dft", "energy_above_hull_meV_per_atom": 42, "band_gap_eV": 0.06, "magnetic_order": "none"}, "notes_on_the_results": {"notes": ["In so narrow a gap the coupling may have inverted the bands, which this calculation doesn't check.", "The remaining notes are on the crystal's structure and ground state.", "The crystal lies 42 meV per atom above another structure of this formula, a measured one (COD 1528698) in space group Pnma."]}, "run_times": {"this_property": ["HSE06 single point with band energies, 6 runs (9 atoms): from 24 s (45 k-points, bands at 2 k-points) to 59 s (96 k-points, bands at 3 k-points) on 16 vCPUs (AMD EPYC), summing to 3.7 min.", "r²SCAN+SOC single point with band energies (9 atoms, 112 k-points, with a search for the band edges over many further k-points): 15 s on 16 vCPUs (AMD EPYC).", "HSE06+SOC single point (9 atoms, 45 k-points): 94 s on 16 vCPUs (AMD EPYC).", "HSE06+SOC single point with band energies, 2 runs (9 atoms, 45 k-points, bands at 3 k-points): 2.2 min each on 32 vCPUs (AMD EPYC).", "Together these used 3.8 vCPU-hours."]}}